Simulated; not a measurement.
{"formula": "C3H5CuIN3S", "space_group": "P2_1/c", "property": "band gap under pressure", "method": {"name": "r²SCAN+rVV10, from cells of slightly less and more volume with the shape and atoms relaxed, at 0 K", "program": "dft", "known_error": "In our tests of r²SCAN on nine mostly stiff crystals without moments, the gap's dE/d ln V was on average 1.0 eV from the measured one and its dE/dP 7 meV per GPa, though a soft crystal's error per GPa can be many times that."}, "notes": ["Its molecules, chains or layers are only weakly bound to one another, so the modulus, and any slope per GPa, is rough.", "The slopes leave out spin–orbit coupling, which can change them.", "The remaining notes are on the crystal's structure and ground state.", "r²SCAN binds monovalent Cu in halides too weakly against divalent Cu and the metal, by 0.3 to 0.5 eV for each Cu atom in our tests against measurement. So it makes the real CuCl, CuBr and CuI unstable, and halides with less Cu too stable.", "r²SCAN+rVV10 puts Cu's and Ag's filled d levels too high, so such a compound's gap is typically 0.6 to 1.1 eV too narrow, and can close."], "caution": "Some of these results are doubtful; see the notes after them.", "values": {"gap_slope_with_pressure_meV_per_GPa": -45.2, "gap_slope_with_log_volume_eV": 0.66, "least_direct_gap_slope_with_log_volume_eV": 0.66, "hydrostatic_bulk_modulus_GPa": 14.5}, "structure": {"cell": {"a": 5.662, "b": 13.086, "c": 10.913, "beta": 114.9}, "sites": [["Cu", "4e", 0.2288, 0.0009, 0.4871], ["C", "4e", 0.2505, 0.7212, 0.2349], ["C", "4e", 0.3739, 0.1155, 0.254], ["C", "4e", 0.4099, 0.133, 0.0628], ["N", "4e", 0.1868, 0.0647, 0.1528], ["N", "4e", 0.2075, 0.0744, 0.0335], ["N", "4e", 0.4826, 0.6603, 0.3047], ["H", "4e", 0.0497, 0.0168, 0.1581], ["H", "4e", 0.1689, 0.7403, 0.3061], ["H", "4e", 0.1101, 0.6774, 0.1506], ["H", "4e", 0.3005, 0.7083, 0.6978], ["H", "4e", 0.4832, 0.1583, 0.9914], ["S", "4e", 0.4367, 0.1242, 0.4203], ["I", "4e", 0.179, 0.0893, 0.6921]], "relaxed_in": "r²SCAN+rVV10", "starting_structure": "a measured one from the Crystallography Open Database"}, "ground_state": {"method": "r²SCAN+rVV10", "program": "dft", "energy_above_hull_meV_per_atom": 214, "band_gap_eV": 2.61, "band_gap_with_spin_orbit_eV": 2.56, "magnetic_order": "none"}, "notes_on_the_results": {"notes": ["With 2% less and more volume (steps of 0.02 in ln V), and the shape and atoms relaxed, the pressure changes by +0.31 and −0.27 GPa, which is a bulk modulus of 14.5 GPa. Each 1% of volume changes a by 0.18%, b by 0.56% and c by 0.19%, and the angles too.", "The r²SCAN+rVV10 gap changes by −14 meV when squeezed and by +12 meV when stretched, so dE/d ln V is 0.66 eV and dE/dP is −45.2 meV per GPa.", "The least direct gap changes by −14 meV when squeezed and by +13 meV when stretched, so its dE/d ln V is 0.66 eV and its dE/dP is −45.6 meV per GPa.", "A slope of under 1 eV in the volume is within the method's error, so even its sign is unsure."]}, "run_times": {"this_property": ["r²SCAN+rVV10 relaxation in a fixed cell, 9 runs (56 atoms, 60 k-points): from 17 s (1 step) to 2.8 min (9 steps) on 16 vCPUs, summing to 12 min.", "r²SCAN+rVV10 single point with band energies, 3 runs (56 atoms, 20 k-points, bands at 36 k-points): 14 to 35 s each on 16 vCPUs, summing to 66 s.", "Together these used 3.5 vCPU-hours."]}}